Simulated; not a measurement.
{"defect": "interstitial H", "place": "4.6 Å into the amorphous Al₂O₃ from interface 2, the C face, (000-1), of 4H-SiC under Al₂O₃", "stack": "Al₂O₃ on 4H-SiC(0001)", "series": ["interstitial H in a stack of Al₂O₃ on 4H-SiC(0001), by its depth at interface 2, the C face, (000-1), of 4H-SiC under Al₂O₃"], "model": "The clean cell has 285 atoms and is 11.1 × 11.1 Å in the plane. It repeats 12 Å of 4H-SiC and 12 Å of amorphous Al₂O₃, with no vacuum. The cell is a periodic stack of 12 Å of 4H-SiC(0001), at its own r²SCAN lattice in the plane, and 12 Å of amorphous Al₂O₃, of about 3.1 g/cm³. The channel's two faces have 13 Si–O, 7 C–Al, 6 C–O, 2 C–H and 2 Si–H bonds. The film has just enough oxygen to close every shell. The learned potentials NEP89 and PET-MAD melted the film and cooled it over about 90 ps, with restraints that kept the faces' chosen bonds, the layers and a small dipole, and kept it from crystallising. It was chosen from several such quenches for a clean gap and a weak field in the channel, in r²SCAN. r²SCAN made and undid 12 defects in it, to let it settle, and relaxed its atoms and its period. A real interface has many local structures, and this is only one model. The disorder of so small a cell leaves a built-in field of about 0.9 V/nm in the film, in HSE06, which shifts its levels with depth.", "method": "Plane-wave PAW DFT in our DFT code, with waves that fade out about a cutoff of 510 eV and end at 561, the one k-point (¼, ¼, ¼) and 0.01 eV of Gaussian smearing. The meta-GGA r²SCAN and the screened hybrid HSE06 each relaxed all the atoms, at a fixed lattice. The learned potential PET-MAD, which knows no charge, relaxed 74 starts near this site and proposed 32 forms. Rough neutral single points, and then the relaxed states' orbitals, suggested which charges could be stable with the Fermi level between about -1.6 and 3.4 eV on HSE06's scale below. No charge past ±4 was tried, nor past ±2 in a cell that differs from the clean one only by an O atom or an added H. r²SCAN relaxed the likeliest forms, and some that were built by rule, with the charge +1, 0 or −1. In each charge that it held, it also relaxed any new form among the lowest two that another learned potential found from those forms and 32 or more distortions. That search had two rounds, whose starts and forms are counted together, repeats included. The second had more and other distortions, and handed up to twice as many forms to r²SCAN. HSE06 relaxed the lowest of them and further starts, with the charge +1 or −1. Each charge's lowest state was then solved again, in every functional, with a free spin and a search for lower electronic states. A charge counts only if it stays at the defect. Its periodic images are removed by this study's own solution of Komsa and Pasquarello's model, with a Gaussian charge and a fitted dipole between layers of calculated permittivity, lined up at the far atoms. As a check, HSE06 relaxed each state again in a cell of twice the area, without that search. A layer's band edges are calculated apart, in the same functional on a k-mesh, and lined up by the potential at its inner atoms. They are the bulk material's, and lack a thin layer's confinement, though a monolayer's are those of the lone sheet. A crystal's have r²SCAN's shift from spin–orbit coupling, which nothing else has, and a glass's lie in the tails of its bands. No energy has vibrations or temperature.", "known_errors": "Against 10 measured levels of dangling bonds at Si and SiC under SiO₂, HSE06 was 0.58 eV off on average (28% of the gap). That failed our check, as it did no better between like cases than predicting no change. On Si its +1/0 levels were on average 0.31 eV too low (28%), and its 0/−1 levels 0.13 eV too high (12%). On SiC those of a C adatom over a second-layer C, which may not be the measured centre, were 2.01 eV too high (62%). On the hollow site, which was tried afterwards, its +1/0 level was 0.43 eV too low (13%), and its 0/−1 level 0.92 eV too high (28%). Against 46 measured levels of main-group defects in bulk crystals, placed in the middle of such stacks' channels, HSE06 gave a value for 43, and was 0.13 eV off on average (7% of the gap). That missed our marks, but beat predicting no change between like cases. Against 24 measured levels of transition metals placed likewise, HSE06 was 0.18 eV off on average (13% of the gap). That passed our check. Against 9 measured levels in insulators, which are less surely assigned, HSE06 gave a value for 7, and was 0.54 eV off on average (8% of the insulator's calculated gap), mostly too low. That missed our marks, but beat predicting no change between like cases. Against 36 measured valence offsets at insulators, HSE06 was 0.73 eV off on average (36% of their size), mostly too low. That missed our marks, but beat predicting no change between like cases. HSE06's isotropic hyperfine couplings were a median of 22% from 9 measured ones. That missed our marks, but beat predicting no change between like cases. This stack's HSE06 barrier for holes from 4H-SiC into amorphous Al₂O₃, at its (0001) face, is 0.25 eV (14%) under one laboratory's measurement. This stack's HSE06 barrier for electrons from 4H-SiC into amorphous Al₂O₃, at its (0001) face, is 0.89 eV (57%) under one laboratory's measurement. A 4×4 k-mesh moved r²SCAN's formation energies of seven defects by up to 0.03 eV (about 1%) in a stack on Si that is 12 Å wide, and a Si vacancy's by 0.18 eV (about 5%) in one of 11 Å. The search for forms had one round unless the method says two, and it can miss a lower one, above all in a glass. After one round, a harder search put some charge over 0.1 eV lower in r²SCAN in 18 of 70 random defects, by 0.55 eV on average (19% of those formation energies) and up to 1.3. After two, a third round did so in 8 of 50 others, by 0.47 eV on average (23% of those formation energies) and up to 1.0. A state with fewer than two unpaired electrons had our DFT code's light search for lower electronic states, and its standard one lowered none of 180 such states. In 139 defects, VASP's r²SCAN levels on the same structures differed by 0.02 eV on average (0.8% of the first layer's HSE06 gap).", "notes": ["In HSE06 these atoms have left their sites in the clean stack, by up to 1.6 Å: in charge −1, O171. The energies and levels of such a charge include that rearrangement.", "In HSE06's charge −1 the H is no atom or hydride, but still a proton on an anion, and each electron beyond charge +1 lies on the stack's own atoms beside it.", "A cell of twice the area moves HSE06's energy of charge +1 by -0.39 eV, so the values aren't converged to better than that.", "The defect may have further levels in its own layer's wider gap, since a charge whose orbital lies in the bands of 4H-SiC can't be kept on it here.", "In charge −1 it lies 3.0 Å into the amorphous Al₂O₃ from interface 2, the C face, (000-1), of 4H-SiC under Al₂O₃."], "conventions": "Edges, levels and orbitals count from each functional's own valence edge of 4H-SiC, where that layer comes nearest to the defect. A formation energy has the Fermi level there, and exchanges atoms with H₂ molecules. Atoms keep their numbers in the clean stack. The near atoms' places count from the defect's centre, with z across the layers. Each is at its periodic image nearest that, so a bond may cross the cell's edge. An IAO charge is an atom's charge in our DFT code's intrinsic atomic orbitals. A distortion includes any shift of whole layers against each other, which so small a cell can exaggerate.", "band_edges_eV": {"HSE06": {"4H-SiC": {"valence": 0.0, "conduction": 3.13}, "amorphous Al₂O₃": {"valence": -2.03, "conduction": 3.41}}, "HISS": {"4H-SiC": {"valence": 0.0, "conduction": 3.67}, "amorphous Al₂O₃": {"valence": -2.36, "conduction": 4.15}}, "TASK": {"4H-SiC": {"valence": 0.0, "conduction": 2.96}, "amorphous Al₂O₃": {"valence": -1.83, "conduction": 4.29}}, "r²SCAN": {"4H-SiC": {"valence": 0.0, "conduction": 2.6}, "amorphous Al₂O₃": {"valence": -1.61, "conduction": 2.76}}, "G₀W₀ from HSE06, in the bulk crystal, on HSE06's scale, with no like correction to the defect's levels": {"known_error": "G₀W₀'s edges aren't shown to be better than the hybrids'. It has no vertex terms or vibrations, its gap of Si is 1.41 eV, or 26% over the 1.12 measured at room temperature, and a start from r²SCAN made seven crystals' gaps 6 to 15% narrower.", "4H-SiC": {"valence": -0.68, "conduction": 3.01}}}, "lowest held charges as the Fermi level rises through the gap of 4H-SiC": {"HSE06": ["+1", "−1 (with carriers in a trap beside the site)"], "HISS": ["+1", "−1 (with carriers in a trap beside the site)"], "TASK": ["+1", "−1 (with carriers in a trap beside the site)"], "r²SCAN": ["+1", "−1 (with carriers in a trap beside the site)"]}, "charges_tried_and_not_held": {"r²SCAN": {"0": "a hole lay in the stack's own filled states, wholly or in part"}}, "agreement_of_the_functionals": {"formation_energies_of_one_sign": "1 of 2"}, "run_times": ["r²SCAN relaxation in our DFT code, 32 runs (285 to 286 atoms): 49 to 573 s each on 16 vCPUs (AMD EPYC, AMD EPYC 9755, Intel Xeon, Intel Xeon 6975P-C, Intel Xeon Platinum 8488C).", "search of the defect's forms with the learned potential PET-MAD, 2 runs (286 atoms): 331 to 421 s each on 16 vCPUs (Intel Xeon).", "r²SCAN single point with a search for lower states in our DFT code, 4 runs (285 to 286 atoms): 80 to 326 s each on 16 vCPUs (AMD EPYC, AMD EPYC 9755, Intel Xeon).", "r²SCAN rough single points on the proposed forms in our DFT code, 6 runs (286 atoms): 79 to 448 s each on 16 vCPUs (AMD EPYC, AMD EPYC 9755, Intel Xeon).", "relaxations with a learned potential, and not DFT, 4 runs (286 atoms): 10 to 26 s each on one shared H100.", "HSE06 relaxation in our DFT code, 5 runs (285 to 286 atoms): 221 to 1,156 s each on 16 vCPUs (AMD EPYC, AMD EPYC 9755, Intel Xeon, Intel Xeon Platinum 8488C).", "HSE06 single point with a search for lower states in our DFT code (285 atoms): 33 s on one H200.", "HSE06 single point with a search for lower states in our DFT code, 2 runs (286 atoms): 846 to 865 s each on 32 vCPUs (AMD EPYC 9755).", "HISS single point with a search for lower states in our DFT code, 2 runs (286 atoms): 447 to 669 s each on 32 vCPUs (AMD EPYC).", "HISS single point with a search for lower states in our DFT code (285 atoms): 75 s on one H200.", "TASK single point with a search for lower states in our DFT code, 3 runs (285 to 286 atoms): 85 to 166 s each on 16 vCPUs (AMD EPYC, Intel Xeon, Intel Xeon 6975P-C).", "HSE06 relaxation in our DFT code (570 atoms): 29 s on one H100.", "HSE06 relaxation in our DFT code, 2 runs (571 atoms): 773 to 1,101 s each on 32 vCPUs (AMD EPYC)."]}